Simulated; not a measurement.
{"formula": "LaScGa", "space_group": "P4/nmm", "property": "relaxed structure and formation energy", "method": {"name": "r²SCAN", "program": "dft", "known_error": "On alloys and other crystals with few anions or none in our tests, it missed measured formation enthalpies by 0.05 eV per atom and volumes by 1.5% on average. Its competing phases and elements may have used one too. Put on one zero, their energies agreed within 0.13 meV per atom in nine of ten, but about one magnetic run in fifty ended in another state."}, "notes": ["A learned potential took the relaxation's first steps, and DFT finished it. No distortion of lower symmetry was looked for, except any that an order of spins or orbitals brings, so the crystal may be unstable against one.", "The hull is built from a list of measured and predicted phases of these elements, in the same method. Most of those were relaxed by a learned potential and then loosely by DFT, which in a few left the potential's cell as it was.", "In our tests the cohesive energies of 22 transition metals missed by 0.4 eV per atom on average, and a compound carries its elements' errors in proportion.", "The states at the Fermi level are averaged over about 0.1 eV.", "The formation energy is relative to double hcp La, hcp Sc (ferromagnetic in r²SCAN, unlike the real metal; the moments lower that metal by about 40 meV per Sc atom) and α-Ga.", "r²SCAN can give a metal moments that are too large, or that the real one lacks, and can choose the wrong order."], "structure": {"origin_choice": 2, "cell": {"a": 4.638, "c": 7.466}, "sites": [["La", "2c", 0.25, 0.25, 0.353], ["Sc", "2a", 0.75, 0.25, 0], ["Ga", "2c", 0.25, 0.25, 0.7798]], "relaxed_in": "r²SCAN", "before_relaxation": {"source": "a calculated one from the Alexandria database", "space_group": "P4/nmm", "origin_choice": 2, "cell": {"a": 4.58, "c": 7.612}, "sites": [["La", "2c", 0.25, 0.25, 0.3543], ["Sc", "2a", 0.75, 0.25, 0], ["Ga", "2c", 0.25, 0.25, 0.7729]]}}, "values": {"formation_energy_eV_per_atom": -0.544, "energy_above_hull_meV_per_atom": 0, "cohesive_energy_eV_per_atom": 4.14, "band_gap_eV": 0.0, "states_at_fermi_level_per_eV_per_atom": 0.36, "unenhanced_sommerfeld_coefficient_mJ_per_K2_per_mol_of_atoms": 0.84, "density_g_per_cm3": 5.24, "volume_Å3_per_atom": 26.77, "magnetic_order": "ferromagnetic", "kind_of_order_is_decided_in_this_method": true, "net_moment_μB_per_formula_unit": 0.99, "dimensions_of_bonding": 3, "is_polar": false, "nearest_neighbours_Å": {"Sc–Ga": 2.84, "La–Ga": 3.19}, "neighbours": {"La": "5 Ga (1 at 3.19 and 4 at 3.43 Å), 4 Sc at 3.51 Å and 4 La at 3.95 Å", "Sc": "4 Ga at 2.84 Å, 4 Sc at 3.28 Å and 4 La at 3.51 Å [distorted cuboctahedron]", "Ga": "4 Sc at 2.84 Å and 5 La (1 at 3.19 and 4 at 3.43 Å)"}, "lowest_mixture_of_other_formulas": [{"formula": "Sc3Ga2", "space_group": "I4/mcm", "share_of_atoms": 0.556, "formation_energy_eV_per_atom": -0.643, "structure_is_from": "the Materials Project"}, {"formula": "La3Ga", "space_group": "P2_1/c", "share_of_atoms": 0.444, "formation_energy_eV_per_atom": -0.38, "structure_is_from": "our own calculations"}], "energy_above_that_mixture_meV_per_atom": -18}, "notes_on_the_results": {"notes": ["Another structure of this formula, one built by analogy with a form of LaPtGa, in space group Pnma, lies 1 meV per atom above the crystal, which counts as a tie, and its volume is about 2% smaller.", "The relaxed crystal is itself among the listed phases, one from Alexandria."]}, "run_times": {"relaxation_and_ground_state": ["The learned potential PET-MAD, first guess at the structure, which DFT may not use (6 atoms): 12 s on 4 vCPUs (AMD EPYC).", "r²SCAN single point, 11 runs: from 11 s (6 atoms, 64 k-points, spin-polarised) to 45 s (6 atoms, 294 k-points, spin-polarised, light settings) on 4 vCPUs (AMD EPYC), summing to 4.0 min.", "r²SCAN single point, 8 runs (12 atoms, spin-polarised): from 12 s to 35 s (both of those: 144 k-points, light settings) on 16 vCPUs (AMD EPYC), summing to 2.6 min.", "r²SCAN relaxation, 3 runs (spin-polarised): from 17 s (6 atoms, 256 k-points, 6 steps) to 41 s (12 atoms, 128 k-points, 6 steps) on 16 vCPUs (AMD EPYC), summing to 88 s.", "r²SCAN single point with band energies (6 atoms, 576 k-points, bands at 138 k-points, spin-polarised): 14 s on 16 vCPUs (AMD EPYC).", "Together these used 86 vCPU-minutes."]}}